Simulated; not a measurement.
{"fragment": "TiI", "formula": "TiI", "face": "γ-TiAl(110)", "about": "Part of a network of reactions for the thermal atomic layer deposition of TiAl on itself. The slab was cut from the crystal at rev-vdW-DF2's lattice (a = 2.808, c = 4.064 Å), and is 8.4 Å thick, with its lowest 57% of atoms held and Al outermost. Its indices are those of the usual four-atom cell, whose a is √2 times that one. In rev-vdW-DF2 it had the lowest surface energy, by only 1 to 3%, of 8 endings of 5 low-index faces that aren't polar, each in its smallest cell, at chemical potentials midway between those of the film's equilibria with its two neighbouring solids. In rev-vdW-DF2's tests of this slab with Cl, CO and an adatom, a finer k-mesh than the energies' moved an energy of adsorption by up to 0.02 eV (1.3%), a wider cell (where the site was the same) by 0.02 eV (1.4%), and more held layers by 0.09 eV (6.0%), where the percentages are of those energies' mean size. The film is taken to be this form of the crystal, though it may grow in another, or be amorphous. The clean slab has no moment in rev-vdW-DF2, but r²SCAN+rVV10 has a magnetic state that is 5 meV an atom lower, which isn't used.", "method": "Plane-wave PAW DFT. rev-vdW-DF2 made the structures and vibrations, from starts that learned potentials proposed, and r²SCAN+rVV10, optB88-vdW and RPBE are single points on those structures. optB88-vdW is close kin to rev-vdW-DF2, so their agreement shows little, and RPBE has no dispersion, so it binds large fragments too weakly. A star marks what is adsorbed. Each fragment is alone in its cell on a clean face, where a film that grows is crowded and rough. Energies are electronic, with no zero-point energy unless they say so. The slab is Al48Ti36, with its lowest 48 atoms held, in a cell of 1.37 nm² by 25 Å, with a dipole correction. Its k-mesh is 2×2 shifted for structures and 3×3 for energies, which are extrapolated from a Gaussian smearing of 0.2 eV. Each energy had a search for lower electronic states. rev-vdW-DF2's also tested for a magnet, and the other methods have spin only where it found one. Free molecules and solids were relaxed in rev-vdW-DF2 too, in cells and meshes of their own, and each method has one cutoff for them and the slab. Atoms count as bonded within 1.22 times the sum of their covalent radii plus 0.1 Å, and hollows of different stacking aren't told apart. Wavenumbers are with the slab held still, so by the reduced mass the stretch of a bond to one of its atoms is too low, by up to about half where that atom is much the lighter.", "search": "The learned potential PET-MAD relaxed 40 starts, which were made by docking it at random sites. It then tried 16 changes to the lowest. Another learned potential relaxed 48 more starts. DFT relaxed 3 of the proposed structures.", "known_errors": ["Against 9 binding energies of H, O and small molecules on Ru, Rh and Ir, derived from measurements, the mean absolute error was 0.33 eV (29% of the mean size) in rev-vdW-DF2, 0.49 (43%) in r²SCAN+rVV10, 0.33 (29%) in optB88-vdW and 0.29 (25%) in RPBE. In rev-vdW-DF2, all of them were too strong. RPBE's error is mostly that of NH₃ and two alkanes, which it binds too weakly or not at all. In rev-vdW-DF2, 7 differences between them of over 0.2 eV (0.61 on average) were 25% off, and 100% had the right sign. So rev-vdW-DF2 missed our pass mark (0.2 eV and 25%, with differences under 50% off and 85% right in sign). Trends between faces are barely tested. No measured case had a halogen, a precursor or a large ligand, or was on Mo or a compound.", "In all 26 whole reactions that were checked against tabulated enthalpies (of metal halides, carbonyls and RuO₄), all four methods put the way from the gaseous precursor to the film too far uphill, by a mean 1.6 to 1.9 eV a molecule (47% to 57% of the mean size). Their spread doesn't show this error, and how it's shared among the steps is unknown.", "A random 75 early fragments were searched again, about three times as hard and from another seed. In rev-vdW-DF2 that found a state over 0.1 eV lower (3% of a mean formation energy) in 6 of them, by at most 0.8 eV. The larger ones among them had had about 50 to 65 starts on PET-MAD, where later ones have 112."], "formation_energy_eV": {"reaction": "Ti(solid) + HI(g) → TiI* + 0.5 H2(g)", "rev-vdW-DF2": -1.72, "r²SCAN+rVV10": -1.84, "optB88-vdW": -1.8, "RPBE": -1.56, "range": "0.28 eV, 16% of their mean size (0.12 eV without RPBE)", "signs": "agree"}, "in_rev-vdW-DF2": {"bonded": "Ti to 4 Al and 1 Ti; I to 1 Al", "bonds_to_the_slab_Å": {"Ti1–Ti(s)": [2.5], "Ti1–Al(s)": [2.75, 2.77, 2.78, 2.81], "I2–Al(s)": [3.0]}, "own_bonds_Å": {"Ti1–I2": 2.7}, "bader_charge_e": 0.13, "bader_charges_e": {"Ti1": 0.74, "I2": -0.61}, "work_function_eV": {"clean": 4.29, "with_it": 4.39}, "d_band_centre_of_the_bonded_atoms_when_clean_eV": 1.13, "moment_of_the_cell_μB": 0.71, "largest_move_of_a_slab_atom_Å": 0.15, "wavenumbers_cm-1": "20 35 79 133 190 255", "poses_and_their_eV_above_it_on_the_structures_mesh": [["Ti to 4 Al and 1 Ti; I to 1 Al", 0.0], ["Ti to 4 Al and 1 Ti", 0.06]], "structure_Å": "Ti1 0.00 0.00 1.13; I2 -1.52 -1.22 3.00; Ti(s) -0.13 -0.08 -1.37; Al(s) 2.10 -1.43 0.02; Al(s) -2.14 -1.48 0.09; Al(s) 2.15 1.32 0.03; Al(s) -2.14 1.37 0.02"}, "notes_on_the_results": {"doubts": ["It has a moment, but r²SCAN+rVV10 would make the whole slab a magnet. So that method ran without spin, and its energy includes rev-vdW-DF2's change with spin, of -0.04 eV."]}, "run_times": ["a search for a fragment's poses with the learned potential PET-MAD (86 atoms): 136 s on 16 vCPUs (AMD EPYC).", "relaxations with a learned potential, and not DFT (86 atoms): 5 s on one shared H100.", "rev-vdW-DF2 relaxation of a slab, 4 runs (84 to 86 atoms): 24 to 294 s each on 16 vCPUs (AMD EPYC, Intel Xeon).", "rev-vdW-DF2 single point on a slab, with a search for lower electronic states, 5 runs (84 to 86 atoms): 22 to 576 s each on 16 vCPUs (AMD EPYC, Intel Xeon).", "r²SCAN+rVV10 single point on a slab, with a search for lower electronic states, 2 runs (84 to 86 atoms): 85 to 158 s each on 16 vCPUs (AMD EPYC).", "optB88-vdW single point on a slab, with a search for lower electronic states, 2 runs (84 to 86 atoms): 35 to 196 s each on 16 vCPUs (AMD EPYC).", "RPBE single point on a slab, with a search for lower electronic states, 2 runs (84 to 86 atoms): 26 to 335 s each on 16 vCPUs (AMD EPYC).", "rev-vdW-DF2 force constants of an adsorbate by finite differences in the DFT code (86 atoms): 283 s on 16 vCPUs (AMD EPYC)."]}